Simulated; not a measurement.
{"formula": "Rb3AuGe4", "space_group": "Pmmn", "property": "point defect", "of": {"defect": "C on Ge's site", "site": ["Ge", "4f", 0.5543, 0.25, 0.5576]}, "method": {"name": "r²SCAN supercell at one k-point, searched from several starting structures in PBEsol, corrected for its size, and set against HSE06's band edges", "program": "VASP 6.6.1, with our DFT code for the band edges and the permittivity, and pydefect 0.10.1 for the correction"}, "notes": ["The band edges are HSE06's, by our DFT code, 1.3 eV apart. Aligned by the mean electrostatic potential, HSE06's valence-band top lies 0.17 eV below r²SCAN's, and its conduction-band bottom 0.08 eV above r²SCAN's, whose gap is 1.07 eV with the supercell's settings. These values leave out spin–orbit coupling, which narrows the ground state's gap by 0.09 eV. Unless it is said below, a deep level stays put while those edges move, so its depth changes by that edge's shift.", "An electron that might trap itself beside it wasn't sought. Only the nearest neighbours are listed, so longer bonds may be left out.", "The remaining notes are on the crystal's structure and ground state.", "In an intermetallic compound, boride, carbide or silicide of a transition metal, the gap in r²SCAN can be too wide as well as too narrow."], "caution": "Some of these results are doubtful; see the notes after them.", "values": {"stable_charges": null, "transition_levels": null, "formation_energy_with_fermi_level_at_valence_band_top_eV": null, "formation_energy_with_fermi_level_in_mid_gap_eV": null}, "structure": {"origin_choice": 2, "cell": {"a": 6.943, "b": 12.505, "c": 6.136}, "sites": [["Rb", "2a", 0.25, 0.25, 0.0705], ["Rb", "4e", 0.25, 0.0149, 0.6661], ["Au", "2b", 0.25, 0.75, 0.8096], ["Ge", "4e", 0.25, 0.6404, 0.1724], ["Ge", "4f", 0.5543, 0.25, 0.5576]], "relaxed_in": "r²SCAN", "starting_structure": "a measured one from the Crystallography Open Database"}, "ground_state": {"method": "r²SCAN", "program": "our DFT code", "energy_above_hull_meV_per_atom": 0, "magnetic_order": "none"}, "notes_on_the_results": {"notes": ["Charges from +2 to −2 were calculated, in a supercell of 64 atoms whose images lie 13.9 Å apart. There, at one mean-value k-point, away from Γ, VASP relaxed 16 defect structures with PBEsol, and then, with r²SCAN, the best at each charge that the defect held. A relaxation stops, often at its first step in the second functional, once it is predicted to gain under 4 meV more in the first or 8 meV in the second, and that gain is counted. One that runs out of steps may have up to 50 meV left. The size correction (after Kumagai and Oba) uses a static permittivity of 9.1 to 16.0 by axis. Of two sites it is on the one that is lowest at a charge of 0, by 0.05 eV in PBEsol. Its other charges were started only there, and on another site its levels may differ.", "The defect's levels aren't settled, since the search for a trapped hole found only one that has at most a quarter of its orbital on any one atom, and whose depth this method can't give. Such a carrier can still be a small polaron that one atom shares with its neighbours. By r²SCAN or r²SCAN+rVV10, with the self-interaction taken out, most that we examined had over two thirds of their orbital on seven atoms.", "What follows is what came out all the same, and none of it is settled. The states that are counted give no level in the gap.", "At a charge of 0, it has 3 Ge at 2.04 to 2.25 Å and 1 Au at 2.11 Å, where Ge had 3 Ge at 2.54 to 2.72 Å and 1 Au at 2.63 Å, and lies 0.7 Å off the site.", "Formation energy, not settled: 2.72 eV with the Fermi level in mid-gap (2.72 eV at the valence-band top and 2.72 eV at the conduction-band bottom), under the conditions of growth that favour the defect most, with chemical potentials, counted from the elements at 0 K, of −0.04 eV for C and −0.36 eV for Ge, in equilibrium with solid RbGe from the Materials Project, solid Rb₄Au₇Ge₂ (structure by analogy) and solid RbC₈ from the Materials Project.", "These further numbers aren't settled. A state at a charge of +1 isn't counted, since a carrier might trap itself more deeply. If it is counted, then by r²SCAN's own states, at +2, +1 and 0, (+1/0) lies 0.18 eV above the valence-band top. At a charge of +1 the search for a trapped hole found one that is bound by 0.34 eV, but only 16% of it lies on its leading atom. The distortion that traps the hole costs 0.17 eV, so that its light would peak at 0.81 eV."], "on_the_method": {"known_error": "This sort of defect wasn't checked systematically, but donors' levels deeper than 0.1 eV were 0.4 eV from measured ones on average, and anion vacancies' 0.6 eV; formation energies were 0.5 eV off for Schottky and Frenkel pairs, nearly all in halides, and a like calculation of neutral oxygen vacancies was 0.8 eV off."}}, "run_times": {"this_property": ["Our DFT code, r²SCAN single point (16 atoms, 18 k-points): 15 s on 4 vCPUs (AMD EPYC).", "Our DFT code, HSE06 single point with band energies (16 atoms, 32 k-points, bands at 5 k-points): 3.3 min on 32 vCPUs (AMD EPYC).", "Our DFT code, r²SCAN single point with band energies (16 atoms, 75 k-points, bands at 4 k-points): 29 s on 4 vCPUs (AMD EPYC).", "Our DFT code, r²SCAN DFPT Γ-point phonons, permittivity and Born charges with their ground state (16 atoms, 48 k-points, 168-point k-mesh for the density and further k-points of its own for the field's response): 4.0 min on 16 vCPUs (AMD EPYC).", "pydefect, finite-size charge corrections, 32 runs: 2 to 4 s each on 4 vCPUs, summing to 87 s.", "Its runs, timed or not, include those on the perfect crystal, and any on an element, but not those behind its hull of competing phases."]}}